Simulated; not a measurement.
{"material": "P6₃/mmc C(0001) on P-42₁c Pd₄Se(001)", "family": "joints between two conductors", "design": {"substrate": "Pd4Se", "film": "C P6_3/mmc", "fit": 1}, "method": "One abrupt interface between two stoichiometric slabs in vacuum, at 0 K, with the film strained to the substrate. Indices are on the axes of each space group's standard setting. Each crystal was relaxed beforehand in r²SCAN+rVV10 in VASP. The learned potential PET-MAD ranked its faces and endings, and with D3 chose the arrangement, and but for magnetic metals and some other magnets set the film's thinning and inner displacements and each slab's far face, which DFT holds as they are. r²SCAN+rVV10 in our DFT code (PAW, 480 eV, dipole correction) relaxed up to 6 Å on each side of the interface, and the same atoms of each slab alone, for up to three pairs of endings. The values are those of the pair with the highest work of separation less the cost of its two cuts, which is the potential's less what the bare slabs gain in DFT.", "check_against_measurements": {"summary": "The works were compared with published values for 30 pairs. The 6 pairs of solid elements, whose values rest on estimated surface energies, were 0.27 J/m² off (root mean square), but the 24 of a metal on a carbide, nitride or boride, mostly measured as liquid drops and then raised by 28% (the median by which the solid metals' calculated surface energies exceed their liquids' measured surface tensions), were 1.3 J/m² too high on average, and their differences hardly beat predicting none (1.15 against 1.26 J/m²). The work functions of 41 faces, nearly all of elements, were 0.31 eV off, and 0.11 eV too low on average. Works between other compounds, and the distance, are unchecked. About a fifth of the library was added after this comparison: most of its magnets, ordered alloys and semimetals, every crystal of over 24 atoms, and those with Pr, Nd or a noble gas.", "properties": {"work of separation": {"bar": "missed, with an error in a change of 1.18 J/m², against a bar of 0.45 and 1.44 for predicting no change", "least_change_taken_as_resolved": "1.45 J/m²"}, "contact potential": {"bar": "missed, with an error in a change of 0.41 eV, against a bar of 0.30 and 0.82 for predicting no change", "least_change_taken_as_resolved": "0.45 eV"}}}, "warnings": ["Nothing tests how far the two crystals would react in time, or whether this interface could be grown. Other faces, endings or oxygen contents can give very different values."], "caution": "Some of these results are doubtful; see the notes after them.", "substrate": {"formula": "Pd4Se", "space_group": "P-42_1c", "lattice_lengths_A": [5.255, 5.255, 5.677], "face": "(001)", "cells_in_the_ending": 1, "outer_planes_before_relaxing": "Pd₂, Pd₂ at 1.1 Å, Se at 2.0 Å, Pd₂ at 2.8 Å", "on_the_relaxed_bare_face": "each element's outermost atom lies at a depth of 0.0 Å for Pd and 1.7 Å for Se", "bare_work_function_eV": 4.77}, "film": {"formula": "C", "space_group": "P6_3/mmc", "lattice_lengths_A": [2.456, 2.456, 6.64], "face": "(0001)", "cells_in_the_ending": 1, "outer_planes_before_relaxing": "C₂, C₂ at 3.3 Å", "note": "The lattice lengths are the unstrained crystal's, and the bare levels the strained film's.", "bare_work_function_eV": 4.54}, "fit": "15 cells of C(0001) on 3 of Pd₄Se(001), with [11-20] along [110], in 82.8 Å² and 195 atoms; the film is strained by +4.8% and +0.9% in the plane and +0.5% along its normal", "values": {"work_of_separation_J_per_m2": 0.85, "shortest_distance_across_A": 2.3, "contact_potential_eV": -0.23}, "standard_errors": {"contact_potential_eV": 0.07}, "definitions": {"work_of_separation_J_per_m2": "The energy to part the interface into two relaxed slabs, with the film still strained.", "shortest_distance_across_A": "The shortest distance between an atom of the substrate and one of the film.", "contact_potential_eV": "The film's work function less the substrate's, on the bare faces that join.", "standard_errors": "Rough allowances for tied endings, a field in a slab, charge in r²SCAN's bands or a semimetal's gap on the k-mesh. They aren't statistical, and leave out the method's own error."}, "search": ["the learned potential PET-MAD, with D3's dispersion, relaxed 30 placings of 3 pairs of endings, and has a work of separation of 0.74 J/m² for this one", "Pd₄Se ends, before relaxing and in one cell of its face, in Pd₂, Pd₂ at 1.1 Å, Se at 2.0 Å, Pd₂ at 2.8 Å", "C ends, before relaxing and in one cell of its face, in C₂, C₂ at 3.3 Å"], "other_endings": ["in the same DFT with Pd₄Se ending in Pd₂, Se at 0.9 Å, Pd₂ at 1.8 Å, Pd₂ at 2.8 Å, which ranks 0.19 J/m² behind: contact potential −0.44 eV and work of separation 0.78 J/m², with a bare work function of 4.98 eV for Pd₄Se and C–Pd nearest across (its joined cell's furthest atom, of C, moved 0.38 Å)", "in the same DFT with Pd₄Se ending in Se, Pd₂ at 0.9 Å, Pd₂ at 2.0 Å, Se at 2.8 Å, which ranks 0.54 J/m² behind: contact potential −0.62 eV and work of separation 0.31 J/m², with a bare work function of 5.16 eV for Pd₄Se and C–Se nearest across (its joined cell's furthest atom, of C, moved 0.17 Å)"], "bonding": "shortest distance across 2.30 Å (C–Pd, the film's atom first); contacts within 1.17 times their covalent radii and 0.7 Å of both atoms' shortest: C–Pd 13.3 per nm² at 2.30–2.49 Å", "structure": {"cell_A": [[5.255, 5.255, 0.0], [-10.51, 5.255, 0.0], [0.0, 0.0, 40.32]], "symbols": "Se Pd Pd Pd Pd Se Pd Pd Pd Pd Se Pd Pd Pd Pd Se Pd Pd Pd Pd Se Pd Pd Pd Pd Se Pd Pd Pd Pd Se Pd Pd Pd Pd Se Pd Pd Pd Pd Se Pd Pd Pd Pd Se Pd Pd Pd Pd Se Pd Pd Pd Pd Se Pd Pd Pd Pd Se Pd Pd Pd Pd Se Pd Pd Pd Pd Se Pd Pd Pd Pd C C C C C C C C C C C C C C C C C C C C C C C C C C C C C C C C C C C C C C C C C C C C C C C C C C C C C C C C C C C C C C C C C C C C C C C C C C C C C C C C C C C C C C C C C C C C C C C C C C C C C C C C C C C C C C C C C C C C C C C C", "substrate_atoms": 75, "positions_from_the_learned_potential_A": [[-2.63, 7.88, 7.08], [-1.48, 5.99, 8.11], [-9.02, 4.53, 8.11], [-4.06, 7.15, 8.94], [-6.45, 3.37, 8.94], [-5.26, 5.26, 9.94], [-3.3, 9.26, 10.82], [-1.96, 6.51, 10.82], [-5.93, 3.84, 11.87], [-4.58, 6.67, 11.87], [-2.63, 7.88, 12.75], [-1.41, 5.93, 13.63], [-9.1, 4.58, 13.63], [-4.04, 7.21, 14.71], [-6.47, 3.3, 14.71], [-5.26, 5.25, 15.57], [-3.3, 9.29, 16.44], [-1.95, 6.47, 16.44], [-5.95, 3.87, 17.52], [-4.57, 6.64, 17.5], [-2.63, 7.87, 18.41], [-1.38, 5.95, 19.28], [-3.85, 9.81, 19.25], [-4.08, 7.05, 20.17], [-6.44, 3.46, 20.18], [2.63, 2.63, 7.08], [-6.73, 5.99, 8.11], [1.49, 4.53, 8.11], [1.2, 1.9, 8.94], [-6.45, 8.62, 8.94], [-0.0, 0.0, 9.94], [1.96, 4.01, 10.82], [-7.21, 6.51, 10.82], [-5.93, 9.1, 11.87], [0.68, 1.41, 11.87], [2.63, 2.63, 12.75], [-6.66, 5.93, 13.63], [1.41, 4.58, 13.63], [1.22, 1.95, 14.71], [-6.47, 8.56, 14.71], [-0.01, 0.01, 15.57], [1.95, 4.02, 16.46], [-7.2, 6.5, 16.47], [-5.93, 9.12, 17.49], [0.69, 1.4, 17.52], [2.63, 2.65, 18.48], [-6.61, 5.99, 19.29], [1.35, 4.56, 19.28], [1.12, 1.8, 20.2], [-6.3, 8.7, 20.15], [-2.63, 2.63, 7.08], [3.78, 5.99, 8.11], [-3.76, 4.53, 8.11], [1.2, 7.15, 8.94], [-1.19, 3.37, 8.94], [-0.0, 5.26, 9.94], [-3.3, 4.01, 10.82], [-1.96, 1.25, 10.82], [-0.68, 3.84, 11.87], [0.68, 6.67, 11.87], [-2.63, 2.63, 12.75], [3.85, 5.93, 13.63], [-3.85, 4.58, 13.63], [1.22, 7.21, 14.71], [-1.22, 3.3, 14.71], [0.01, 5.25, 15.57], [-3.31, 4.02, 16.46], [-1.95, 1.24, 16.46], [-0.7, 3.86, 17.52], [0.68, 6.65, 17.51], [-2.63, 2.62, 18.48], [-1.38, 0.7, 19.26], [-3.9, 4.54, 19.28], [1.04, 7.12, 20.17], [-1.09, 3.41, 20.19], [0.82, 1.09, 33.24], [-0.22, 2.14, 33.24], [0.8, 1.16, 29.65], [-0.6, 0.81, 29.65], [0.8, 1.04, 26.12], [-0.24, 2.09, 26.12], [0.74, 1.02, 22.58], [-0.67, 0.67, 22.61], [0.12, 3.54, 33.24], [-0.93, 4.59, 33.24], [0.1, 3.61, 29.65], [-1.3, 3.26, 29.65], [0.1, 3.49, 26.13], [-0.94, 4.55, 26.11], [0.03, 3.48, 22.58], [-1.38, 3.13, 22.58], [4.33, 4.59, 33.24], [3.28, 5.64, 33.24], [4.31, 4.66, 29.65], [2.9, 4.31, 29.65], [4.31, 4.55, 26.13], [3.26, 5.59, 26.12], [4.24, 4.53, 22.62], [2.83, 4.18, 22.64], [-1.63, 1.79, 33.24], [-2.68, 2.84, 33.24], [-1.65, 1.86, 29.65], [2.2, 6.76, 29.65], [-1.65, 1.74, 26.12], [-2.7, 2.79, 26.11], [-1.72, 1.72, 22.61], [2.14, 6.62, 22.62], [-2.33, 4.24, 33.24], [-3.38, 5.29, 33.24], [-2.35, 4.31, 29.65], [-3.75, 3.96, 29.65], [-2.35, 4.2, 26.11], [-3.4, 5.24, 26.11], [-2.43, 4.18, 22.62], [-3.82, 3.83, 22.6], [2.58, 2.84, 33.24], [1.53, 3.89, 33.24], [2.56, 2.91, 29.65], [1.15, 2.56, 29.65], [2.55, 2.8, 26.12], [1.51, 3.84, 26.12], [2.49, 2.77, 22.62], [1.09, 2.42, 22.57], [1.88, 5.29, 33.24], [0.83, 6.34, 33.24], [1.85, 5.36, 29.65], [0.45, 5.01, 29.65], [1.85, 5.25, 26.12], [0.81, 6.3, 26.12], [1.78, 5.22, 22.65], [0.38, 4.88, 22.63], [-4.08, 2.49, 33.24], [-5.13, 3.54, 33.24], [-4.1, 2.56, 29.65], [-0.25, 7.46, 29.65], [-4.1, 2.44, 26.11], [-5.15, 3.49, 26.11], [-4.16, 2.42, 22.59], [-0.31, 7.32, 22.6], [-4.78, 4.94, 33.24], [-5.83, 5.99, 33.24], [-4.8, 5.01, 29.65], [-6.2, 4.66, 29.65], [-4.8, 4.89, 26.12], [-5.85, 5.94, 26.12], [-4.87, 4.87, 22.61], [-6.27, 4.53, 22.6], [-0.58, 5.99, 33.24], [-1.63, 7.04, 33.24], [-0.6, 6.06, 29.65], [-2.0, 5.71, 29.65], [-0.6, 5.95, 26.12], [-1.65, 6.99, 26.11], [-0.67, 5.92, 22.64], [-2.07, 5.58, 22.62], [-1.28, 8.44, 33.24], [-7.58, 4.24, 33.24], [-1.3, 8.51, 29.65], [-2.7, 8.17, 29.65], [-1.3, 8.4, 26.12], [-7.6, 4.2, 26.11], [-1.37, 8.38, 22.58], [-2.77, 8.03, 22.61], [-7.23, 5.64, 33.24], [-8.28, 6.69, 33.24], [-7.25, 5.71, 29.65], [-8.66, 5.36, 29.65], [-7.26, 5.6, 26.11], [-8.31, 6.65, 26.12], [-7.32, 5.57, 22.61], [-8.72, 5.22, 22.61], [-3.03, 6.69, 33.24], [-4.08, 7.74, 33.24], [-3.05, 6.76, 29.65], [-4.45, 6.41, 29.65], [-3.05, 6.65, 26.11], [-4.1, 7.7, 26.12], [-3.11, 6.63, 22.62], [-4.52, 6.27, 22.61], [-3.73, 9.15, 33.24], [-4.78, 10.2, 33.24], [-3.75, 9.21, 29.65], [-5.15, 8.87, 29.65], [-3.75, 9.1, 26.11], [-4.8, 10.15, 26.11], [-3.82, 9.08, 22.62], [-5.23, 8.73, 22.62], [-5.48, 7.39, 33.24], [-6.53, 8.44, 33.24], [-5.5, 7.46, 29.65], [-6.91, 7.11, 29.65], [-5.5, 7.35, 26.12], [-6.55, 8.4, 26.13], [-5.57, 7.32, 22.62], [-6.98, 6.97, 22.63]], "relaxed_positions_A": [[-2.63, 7.88, 7.08], [-1.48, 5.99, 8.11], [-9.02, 4.53, 8.11], [-4.06, 7.15, 8.94], [-6.45, 3.37, 8.94], [-5.26, 5.26, 9.94], [-3.3, 9.26, 10.82], [-1.96, 6.51, 10.82], [-5.93, 3.84, 11.87], [-4.58, 6.67, 11.87], [-2.63, 7.88, 12.75], [-1.41, 5.93, 13.63], [-9.1, 4.58, 13.63], [-4.04, 7.21, 14.71], [-6.47, 3.3, 14.71], [-5.29, 5.29, 15.6], [-3.27, 9.29, 16.42], [-1.93, 6.48, 16.44], [-5.92, 3.89, 17.55], [-4.53, 6.68, 17.53], [-2.57, 7.86, 18.44], [-1.28, 5.98, 19.29], [-3.66, 9.88, 19.16], [-3.82, 7.02, 20.35], [-6.42, 3.49, 20.31], [2.63, 2.63, 7.08], [-6.73, 5.99, 8.11], [1.49, 4.53, 8.11], [1.2, 1.9, 8.94], [-6.45, 8.62, 8.94], [-0.0, 0.0, 9.94], [1.96, 4.01, 10.82], [-7.21, 6.51, 10.82], [-5.93, 9.1, 11.87], [0.68, 1.41, 11.87], [2.63, 2.63, 12.75], [-6.66, 5.93, 13.63], [1.41, 4.58, 13.63], [1.22, 1.95, 14.71], [-6.47, 8.56, 14.71], [0.01, 0.01, 15.61], [1.97, 3.98, 16.54], [-7.2, 6.55, 16.55], [-5.89, 9.11, 17.55], [0.69, 1.45, 17.54], [2.68, 2.68, 18.68], [-6.45, 6.06, 19.34], [1.27, 4.55, 19.3], [0.95, 1.78, 20.27], [-5.97, 8.82, 20.29], [-2.63, 2.63, 7.08], [3.78, 5.99, 8.11], [-3.76, 4.53, 8.11], [1.2, 7.15, 8.94], [-1.19, 3.37, 8.94], [-0.0, 5.26, 9.94], [-3.3, 4.01, 10.82], [-1.96, 1.25, 10.82], [-0.68, 3.84, 11.87], [0.68, 6.67, 11.87], [-2.63, 2.63, 12.75], [3.85, 5.93, 13.63], [-3.85, 4.58, 13.63], [1.22, 7.21, 14.71], [-1.22, 3.3, 14.71], [0.04, 5.23, 15.59], [-3.31, 4.03, 16.43], [-1.96, 1.23, 16.43], [-0.7, 3.85, 17.52], [0.68, 6.67, 17.52], [-2.65, 2.64, 18.43], [-1.46, 0.69, 19.21], [-3.87, 4.56, 19.26], [1.18, 7.12, 20.29], [-1.25, 3.43, 20.27], [0.76, 0.98, 32.91], [-0.29, 2.03, 32.91], [0.74, 1.05, 29.32], [-0.66, 0.7, 29.32], [0.78, 1.02, 25.95], [-0.26, 2.07, 25.95], [0.63, 0.98, 22.55], [-0.78, 0.65, 22.57], [0.06, 3.43, 32.91], [-0.99, 4.48, 32.91], [0.04, 3.5, 29.32], [-1.36, 3.15, 29.32], [0.08, 3.47, 25.95], [-0.97, 4.52, 25.96], [-0.08, 3.45, 22.57], [-1.49, 3.09, 22.57], [4.26, 4.49, 32.91], [3.21, 5.53, 32.91], [4.24, 4.55, 29.32], [2.84, 4.21, 29.32], [4.29, 4.52, 25.95], [3.24, 5.57, 25.95], [4.12, 4.5, 22.55], [2.71, 4.14, 22.61], [-1.69, 1.68, 32.91], [-2.74, 2.73, 32.91], [-1.71, 1.75, 29.32], [2.14, 6.66, 29.32], [-1.67, 1.72, 25.95], [-2.72, 2.76, 25.95], [-1.82, 1.68, 22.59], [2.03, 6.59, 22.57], [-2.39, 4.14, 32.91], [-3.44, 5.18, 32.91], [-2.41, 4.2, 29.32], [-3.82, 3.86, 29.32], [-2.37, 4.17, 25.96], [-3.42, 5.22, 25.96], [-2.53, 4.15, 22.62], [-3.93, 3.81, 22.62], [2.51, 2.73, 32.91], [1.46, 3.78, 32.91], [2.49, 2.8, 29.32], [1.09, 2.45, 29.32], [2.53, 2.77, 25.96], [1.49, 3.82, 25.96], [2.38, 2.74, 22.63], [0.98, 2.4, 22.54], [1.81, 5.19, 32.91], [0.76, 6.24, 32.91], [1.79, 5.25, 29.32], [0.39, 4.91, 29.32], [1.83, 5.22, 25.96], [0.79, 6.27, 25.96], [1.67, 5.18, 22.61], [0.27, 4.85, 22.64], [-4.14, 2.38, 32.91], [-5.19, 3.43, 32.91], [-4.17, 2.45, 29.32], [-0.31, 7.36, 29.32], [-4.12, 2.42, 25.96], [-5.17, 3.46, 25.95], [-4.28, 2.39, 22.56], [-0.43, 7.28, 22.6], [-4.85, 4.84, 32.91], [-5.89, 5.89, 32.91], [-4.87, 4.9, 29.32], [-6.27, 4.56, 29.32], [-4.82, 4.87, 25.95], [-5.87, 5.92, 25.96], [-4.97, 4.84, 22.59], [-6.38, 4.51, 22.56], [-0.64, 5.89, 32.91], [-1.69, 6.94, 32.91], [-0.66, 5.96, 29.32], [-2.07, 5.61, 29.32], [-0.62, 5.92, 25.96], [-1.67, 6.97, 25.95], [-0.78, 5.89, 22.65], [-2.17, 5.55, 22.63], [-1.34, 8.34, 32.91], [-7.65, 4.13, 32.91], [-1.36, 8.41, 29.32], [-2.77, 8.06, 29.32], [-1.32, 8.37, 25.95], [-7.62, 4.17, 25.95], [-1.47, 8.35, 22.55], [-2.89, 8.01, 22.59], [-7.3, 5.54, 32.91], [-8.35, 6.59, 32.91], [-7.32, 5.61, 29.32], [-8.72, 5.26, 29.32], [-7.27, 5.57, 25.95], [-8.32, 6.62, 25.96], [-7.43, 5.55, 22.61], [-8.83, 5.2, 22.61], [-3.09, 6.59, 32.91], [-4.14, 7.64, 32.91], [-3.11, 6.66, 29.32], [-4.52, 6.31, 29.32], [-3.07, 6.62, 25.96], [-4.12, 7.67, 25.95], [-3.22, 6.6, 22.58], [-4.64, 6.25, 22.58], [-3.79, 9.04, 32.91], [-4.84, 10.09, 32.91], [-3.82, 9.11, 29.32], [-5.22, 8.76, 29.32], [-3.77, 9.07, 25.95], [-4.82, 10.12, 25.96], [-3.92, 9.06, 22.61], [-5.34, 8.7, 22.56], [-5.55, 7.29, 32.91], [-6.6, 8.34, 32.91], [-5.57, 7.36, 29.32], [-6.97, 7.01, 29.32], [-5.52, 7.32, 25.95], [-6.57, 8.37, 25.96], [-5.69, 7.29, 22.6], [-7.09, 6.95, 22.64]], "largest_force_eV_per_A": 0.217}, "notes_on_the_results": {"warnings": ["C has few states at its Fermi level, which its faces, strain or doping can therefore move, and it's calculated without spin–orbit coupling. On this k-mesh its slab shows a gap of 0.14 eV, within which that level is unsure, and the standard errors allow half of it."]}, "run_times": ["structure search with the learned potential PET-MAD and D3 (195 atoms): 852 s on 16 vCPUs (AMD EPYC).", "r²SCAN+rVV10 relaxation of a slab in our DFT code, 7 runs (75 to 195 atoms): 170 to 1,665 s each on 16 vCPUs (AMD EPYC, Intel Xeon).", "r²SCAN+rVV10 single point of a slab in our DFT code, 3 runs (195 atoms): 457 to 758 s each on 60 vCPUs (AMD EPYC, Intel Xeon).", "r²SCAN+rVV10 single point of a slab in our DFT code, 4 runs (75 to 120 atoms): 197 to 700 s each on 16 vCPUs (Intel Xeon)."]}